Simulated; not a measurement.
{"material": "amorphous MgSrO₂ on GaN", "family": "amorphous insulators on GaN and silicon carbide", "design": {"channel": "GaN", "host": "Sr", "guest": "Mg", "share": 0.5, "nitrogen": 0}, "what": "one periodic stack of amorphous MgSrO₂ and GaN(0001), with two interfaces", "formula": "Ga120Mg30Sr30H18N120O69", "method": "Quenched from the melt with the learned potential PET-MAD, and partly relaxed in r²SCAN with the channel's inner planes held. The barriers use this stack's line-up, HSE06 edges for the channel, and dielectric-dependent PBE0 edges for the vibrating glass. The channel is two mirrored halves, whose backs are capped with hydrogen and face each other across a gap.", "check_against_measurements": {"summary": "Barriers for holes were compared with 18 photoemission values from three groups, mostly of simple oxides on GaN. A change of insulator within one group's values was 0.63 eV off, against 1.03 eV for predicting no change, but among the metal oxides alone it was hardly better than predicting no change. Barriers for electrons failed the same check (1.6 eV off, no better than no change), and oxynitrides, the interface's own dipole and the other properties are unchecked.", "properties": {"barrier for holes": {"bar": "missed, with an error in a change of 0.63 eV, where 0.5 was allowed and predicting no change gives 1.03", "least_change_taken_as_resolved": "0.65 eV"}}, "failed": {"barrier for electrons": "an error in a change of 1.63 eV, against a bar of 0.50 and 1.60 for predicting no change"}}, "known_limit": "Against 12 measured cases on GaN and SiC, ten of this method's conduction edges were within about 0.8 eV, as often high as low. MgO's was about 3 eV too low, and that of an oxide of Al and Ti 1.5 eV too high. So a change in the barrier for electrons between insulators was no better than predicting none.", "caveats": ["By our own rule, a cell is partly crystallised if its cations' strongest Bragg peak is over half a perfect crystal's. Glassy ones have 0.15 to 0.4 of it, and some lie between.", "The hybrid's gaps of these glasses can miss those of real films by about 2 eV either way. Silica's is 9.9 eV against a measured 8.9 (Afanas'ev and Stesmans, 2000), and MgO's barriers on GaN are 2.3 eV for holes and 0.1 for electrons, against a measured 1.2 and 2.8 (Supardan and colleagues, 2019)."], "against_photoemission": "This very pair wasn't compared. In the check's MgO on GaN, the insulator's conduction edge over the channel's valence edge is 2.91 eV below one group's measured value, and the barrier for holes is 1.12 eV above one group's measured value. This design may miss by another amount.", "quench_ps": 13.8, "partly_crystallised": false, "strongest_bragg_peak_of_the_cations": 0.322, "barriers_ev": {"electrons": 1.805, "holes": -0.038}, "r2scan_gap_at_one_k_point_ev": 0.965, "largest_force_left_ev_angstrom": 0.212, "structure_from_learned_potential": {"lattice_angstrom": [[9.567, 5.524, 0.0], [-9.567, 5.524, 0.0], [0.0, 0.0, 51.261]], "sites_fractional": [["Ga", 0.0032, 0.5, 0.5492], ["Ga", 0.1643, 0.8315, 0.5509], ["Ga", 0.9991, 0.9997, 0.5468], ["Ga", 0.1673, 0.3376, 0.5353], ["Ga", 0.3362, 0.6711, 0.5503], ["Ga", 0.3389, 0.1648, 0.5485], ["Ga", 0.4982, 0.4958, 0.5472], ["Ga", 0.6718, 0.8336, 0.5479], ["Ga", 0.4995, 0.0003, 0.5376], ["Ga", 0.6693, 0.3347, 0.5483], ["Ga", 0.834, 0.6675, 0.5472], ["Ga", 0.8344, 0.1625, 0.5491], ["N", 0.1698, 0.6682, 0.5364], ["N", 0.3295, 0.9965, 0.5347], ["N", 0.1708, 0.1688, 0.5347], ["N", 0.3358, 0.5063, 0.5341], ["N", 0.5028, 0.8333, 0.5346], ["N", 0.5014, 0.3311, 0.5346], ["N", 0.6642, 0.6642, 0.5349], ["N", 0.834, 0.9993, 0.5341], ["N", 0.6697, 0.1682, 0.5348], ["N", 0.8362, 0.4995, 0.5351], ["N", 0.0032, 0.8354, 0.5348], ["N", 0.996, 0.3312, 0.5343], ["Ga", 0.1671, 0.6673, 0.498], ["Ga", 0.3292, 0.9988, 0.496], ["Ga", 0.1669, 0.1628, 0.4957], ["Ga", 0.3381, 0.5052, 0.4955], ["Ga", 0.5006, 0.8304, 0.496], ["Ga", 0.5006, 0.3331, 0.4969], ["Ga", 0.6673, 0.6667, 0.4969], ["Ga", 0.8332, 0.9997, 0.4967], ["Ga", 0.6698, 0.17, 0.496], ["Ga", 0.8338, 0.5005, 0.4973], ["Ga", 0.0004, 0.8327, 0.4971], ["Ga", 0.9952, 0.3335, 0.4956], ["N", 0.0, 0.5, 0.4842], ["N", 0.1667, 0.8333, 0.4842], ["N", 0.0, 0.0, 0.4842], ["N", 0.1667, 0.3333, 0.4842], ["N", 0.3333, 0.6667, 0.4842], ["N", 0.3333, 0.1667, 0.4842], ["N", 0.5, 0.5, 0.4842], ["N", 0.6667, 0.8333, 0.4842], ["N", 0.5, 0.0, 0.4842], ["N", 0.6667, 0.3333, 0.4842], ["N", 0.8333, 0.6667, 0.4842], ["N", 0.8333, 0.1667, 0.4842], ["Ga", 0.0, 0.5, 0.446], ["Ga", 0.1667, 0.8333, 0.446], ["Ga", 0.0, 0.0, 0.446], ["Ga", 0.1667, 0.3333, 0.446], ["Ga", 0.3333, 0.6667, 0.446], ["Ga", 0.3333, 0.1667, 0.446], ["Ga", 0.5, 0.5, 0.446], ["Ga", 0.6667, 0.8333, 0.446], ["Ga", 0.5, 0.0, 0.446], ["Ga", 0.6667, 0.3333, 0.446], ["Ga", 0.8333, 0.6667, 0.446], ["Ga", 0.8333, 0.1667, 0.446], ["N", 0.1667, 0.6667, 0.4335], ["N", 0.3333, 1.0, 0.4335], ["N", 0.1667, 0.1667, 0.4335], ["N", 0.3333, 0.5, 0.4335], ["N", 0.5, 0.8333, 0.4335], ["N", 0.5, 0.3333, 0.4335], ["N", 0.6667, 0.6667, 0.4335], ["N", 0.8333, 1.0, 0.4335], ["N", 0.6667, 0.1667, 0.4335], ["N", 0.8333, 0.5, 0.4335], ["N", 0.0, 0.8333, 0.4335], ["N", 1.0, 0.3333, 0.4335], ["Ga", 0.1667, 0.6667, 0.3954], ["Ga", 0.3333, 1.0, 0.3954], ["Ga", 0.1667, 0.1667, 0.3954], ["Ga", 0.3333, 0.5, 0.3954], ["Ga", 0.5, 0.8333, 0.3954], ["Ga", 0.5, 0.3333, 0.3954], ["Ga", 0.6667, 0.6667, 0.3954], ["Ga", 0.8333, 1.0, 0.3954], ["Ga", 0.6667, 0.1667, 0.3954], ["Ga", 0.8333, 0.5, 0.3954], ["Ga", 0.0, 0.8333, 0.3954], ["Ga", 1.0, 0.3333, 0.3954], ["N", 0.0, 0.5, 0.3829], ["N", 0.1667, 0.8333, 0.3829], ["N", 0.0, 0.0, 0.3829], ["N", 0.1667, 0.3333, 0.3829], ["N", 0.3333, 0.6667, 0.3829], ["N", 0.3333, 0.1667, 0.3829], ["N", 0.5, 0.5, 0.3829], ["N", 0.6667, 0.8333, 0.3829], ["N", 0.5, 0.0, 0.3829], ["N", 0.6667, 0.3333, 0.3829], ["N", 0.8333, 0.6667, 0.3829], ["N", 0.8333, 0.1667, 0.3829], ["Ga", 0.0, 0.5, 0.3447], ["Ga", 0.1667, 0.8333, 0.3447], ["Ga", 0.0, 0.0, 0.3447], ["Ga", 0.1667, 0.3333, 0.3447], ["Ga", 0.3333, 0.6667, 0.3447], ["Ga", 0.3333, 0.1667, 0.3447], ["Ga", 0.5, 0.5, 0.3447], ["Ga", 0.6667, 0.8333, 0.3447], ["Ga", 0.5, 0.0, 0.3447], ["Ga", 0.6667, 0.3333, 0.3447], ["Ga", 0.8333, 0.6667, 0.3447], ["Ga", 0.8333, 0.1667, 0.3447], ["N", 0.1667, 0.6667, 0.3322], ["N", 0.3333, 1.0, 0.3322], ["N", 0.1667, 0.1667, 0.3322], ["N", 0.3333, 0.5, 0.3322], ["N", 0.5, 0.8333, 0.3322], ["N", 0.5, 0.3333, 0.3322], ["N", 0.6667, 0.6667, 0.3322], ["N", 0.8333, 1.0, 0.3322], ["N", 0.6667, 0.1667, 0.3322], ["N", 0.8333, 0.5, 0.3322], ["N", 0.0, 0.8333, 0.3322], ["N", 1.0, 0.3333, 0.3322], ["H", 0.3333, 1.0, 0.3123], ["H", 0.1667, 0.1667, 0.3123], ["H", 0.3333, 0.5, 0.3123], ["H", 0.5, 0.8333, 0.3123], ["H", 0.6667, 0.6667, 0.3123], ["H", 0.6667, 0.1667, 0.3123], ["H", 0.8333, 0.5, 0.3123], ["H", 0.0, 0.8333, 0.3123], ["H", 1.0, 0.3333, 0.3123], ["Ga", 0.9996, 0.4968, 0.9976], ["Ga", 0.1607, 0.8255, 0.997], ["Ga", 0.996, 0.001, 0.9989], ["Ga", 0.1598, 0.3309, 0.9971], ["Ga", 0.333, 0.6752, 0.9982], ["Ga", 0.3262, 0.1658, 0.9974], ["Ga", 0.493, 0.4972, 0.0067], ["Ga", 0.6655, 0.8272, 0.9986], ["Ga", 0.4982, 0.9965, 0.0096], ["Ga", 0.6649, 0.3394, 0.9979], ["Ga", 0.8378, 0.6679, 0.0089], ["Ga", 0.8228, 0.1636, 0.9987], ["N", 0.1632, 0.6631, 0.012], ["N", 0.3282, 0.9973, 0.0114], ["N", 0.1645, 0.1678, 0.0119], ["N", 0.3294, 0.504, 0.0115], ["N", 0.5034, 0.8313, 0.0138], ["N", 0.4956, 0.331, 0.0122], ["N", 0.6653, 0.6617, 0.0136], ["N", 0.8256, 0.9969, 0.012], ["N", 0.6603, 0.1721, 0.0134], ["N", 0.833, 0.4976, 0.0127], ["N", 0.0022, 0.8363, 0.0132], ["N", 0.9938, 0.3279, 0.0117], ["Ga", 0.1657, 0.6661, 0.0498], ["Ga", 0.3294, 0.9998, 0.0507], ["Ga", 0.1664, 0.1676, 0.0498], ["Ga", 0.3295, 0.5, 0.0507], ["Ga", 0.5004, 0.8301, 0.0518], ["Ga", 0.4996, 0.3306, 0.0509], ["Ga", 0.6662, 0.6676, 0.0525], ["Ga", 0.8328, 0.0003, 0.0499], ["Ga", 0.6693, 0.1698, 0.0515], ["Ga", 0.8341, 0.497, 0.0513], ["Ga", 0.0036, 0.8371, 0.0514], ["Ga", 0.9996, 0.3325, 0.0496], ["N", 0.0, 0.5, 0.0632], ["N", 0.1667, 0.8333, 0.0632], ["N", 0.0, 0.0, 0.0632], ["N", 0.1667, 0.3333, 0.0632], ["N", 0.3333, 0.6667, 0.0632], ["N", 0.3333, 0.1667, 0.0632], ["N", 0.5, 0.5, 0.0632], ["N", 0.6667, 0.8333, 0.0632], ["N", 0.5, 0.0, 0.0632], ["N", 0.6667, 0.3333, 0.0632], ["N", 0.8333, 0.6667, 0.0632], ["N", 0.8333, 0.1667, 0.0632], ["Ga", 0.0, 0.5, 0.1013], ["Ga", 0.1667, 0.8333, 0.1013], ["Ga", 0.0, 0.0, 0.1013], ["Ga", 0.1667, 0.3333, 0.1013], ["Ga", 0.3333, 0.6667, 0.1013], ["Ga", 0.3333, 0.1667, 0.1013], ["Ga", 0.5, 0.5, 0.1013], ["Ga", 0.6667, 0.8333, 0.1013], ["Ga", 0.5, 0.0, 0.1013], ["Ga", 0.6667, 0.3333, 0.1013], ["Ga", 0.8333, 0.6667, 0.1013], ["Ga", 0.8333, 0.1667, 0.1013], ["N", 0.1667, 0.6667, 0.1138], ["N", 0.3333, 1.0, 0.1138], ["N", 0.1667, 0.1667, 0.1138], ["N", 0.3333, 0.5, 0.1138], ["N", 0.5, 0.8333, 0.1138], ["N", 0.5, 0.3333, 0.1138], ["N", 0.6667, 0.6667, 0.1138], ["N", 0.8333, 1.0, 0.1138], ["N", 0.6667, 0.1667, 0.1138], ["N", 0.8333, 0.5, 0.1138], ["N", 0.0, 0.8333, 0.1138], ["N", 1.0, 0.3333, 0.1138], ["Ga", 0.1667, 0.6667, 0.152], ["Ga", 0.3333, 1.0, 0.152], ["Ga", 0.1667, 0.1667, 0.152], ["Ga", 0.3333, 0.5, 0.152], ["Ga", 0.5, 0.8333, 0.152], ["Ga", 0.5, 0.3333, 0.152], ["Ga", 0.6667, 0.6667, 0.152], ["Ga", 0.8333, 1.0, 0.152], ["Ga", 0.6667, 0.1667, 0.152], ["Ga", 0.8333, 0.5, 0.152], ["Ga", 0.0, 0.8333, 0.152], ["Ga", 1.0, 0.3333, 0.152], ["N", 0.0, 0.5, 0.1645], ["N", 0.1667, 0.8333, 0.1645], ["N", 0.0, 0.0, 0.1645], ["N", 0.1667, 0.3333, 0.1645], ["N", 0.3333, 0.6667, 0.1645], ["N", 0.3333, 0.1667, 0.1645], ["N", 0.5, 0.5, 0.1645], ["N", 0.6667, 0.8333, 0.1645], ["N", 0.5, 0.0, 0.1645], ["N", 0.6667, 0.3333, 0.1645], ["N", 0.8333, 0.6667, 0.1645], ["N", 0.8333, 0.1667, 0.1645], ["Ga", 0.0, 0.5, 0.2027], ["Ga", 0.1667, 0.8333, 0.2027], ["Ga", 0.0, 0.0, 0.2027], ["Ga", 0.1667, 0.3333, 0.2027], ["Ga", 0.3333, 0.6667, 0.2027], ["Ga", 0.3333, 0.1667, 0.2027], ["Ga", 0.5, 0.5, 0.2027], ["Ga", 0.6667, 0.8333, 0.2027], ["Ga", 0.5, 0.0, 0.2027], ["Ga", 0.6667, 0.3333, 0.2027], ["Ga", 0.8333, 0.6667, 0.2027], ["Ga", 0.8333, 0.1667, 0.2027], ["N", 0.1667, 0.6667, 0.2152], ["N", 0.3333, 1.0, 0.2152], ["N", 0.1667, 0.1667, 0.2152], ["N", 0.3333, 0.5, 0.2152], ["N", 0.5, 0.8333, 0.2152], ["N", 0.5, 0.3333, 0.2152], ["N", 0.6667, 0.6667, 0.2152], ["N", 0.8333, 1.0, 0.2152], ["N", 0.6667, 0.1667, 0.2152], ["N", 0.8333, 0.5, 0.2152], ["N", 0.0, 0.8333, 0.2152], ["N", 1.0, 0.3333, 0.2152], ["H", 0.3333, 1.0, 0.235], ["H", 0.1667, 0.1667, 0.235], ["H", 0.3333, 0.5, 0.235], ["H", 0.5, 0.8333, 0.235], ["H", 0.6667, 0.6667, 0.235], ["H", 0.6667, 0.1667, 0.235], ["H", 0.8333, 0.5, 0.235], ["H", 0.0, 0.8333, 0.235], ["H", 1.0, 0.3333, 0.235], ["O", 0.9988, 0.4845, 0.5844], ["Sr", 0.7415, 0.2698, 0.7694], ["O", 0.37, 0.6923, 0.5853], ["Mg", 0.1488, 0.5335, 0.6885], ["O", 0.4532, 0.3622, 0.8558], ["O", 0.1234, 0.3489, 0.6886], ["O", 0.3315, 0.9348, 0.9172], ["O", 0.8991, 0.8022, 0.7333], ["Sr", 0.8024, 0.9861, 0.94], ["O", 0.04, 0.1714, 0.7427], ["O", 0.2518, 0.914, 0.803], ["Sr", 0.9996, 0.11, 0.6608], ["Mg", 0.2485, 0.7554, 0.938], ["Sr", 0.6613, 0.4, 0.6615], ["Sr", 0.3993, 0.5383, 0.8918], ["Sr", 0.0506, 0.8503, 0.6971], ["O", 0.1598, 0.8384, 0.5863], ["Sr", 0.7, 0.5822, 0.8474], ["O", 0.8939, 0.8955, 0.9063], ["O", 0.5393, 0.2726, 0.7971], ["O", 0.4775, 0.0402, 0.8633], ["O", 0.5936, 0.7075, 0.8635], ["Sr", 0.6745, 0.2062, 0.833], ["O", 0.7349, 0.5123, 0.7546], ["Sr", 0.9573, 0.0556, 0.8243], ["Mg", 0.4424, 0.3537, 0.8175], ["O", 0.0052, 0.0141, 0.5825], ["Mg", 0.3038, 0.3124, 0.9422], ["O", 0.7612, 0.1479, 0.9652], ["Sr", 0.3212, 0.4123, 0.6537], ["O", 0.624, 0.8538, 0.6782], ["Mg", 0.7197, 0.7722, 0.6541], ["O", 0.1482, 0.8135, 0.9624], ["O", 0.6524, 0.769, 0.9648], ["O", 0.5399, 0.6491, 0.6356], ["O", 0.841, 0.0752, 0.876], ["O", 0.7928, 0.6673, 0.6743], ["Mg", 0.4356, 0.5755, 0.7717], ["Mg", 0.7959, 0.1997, 0.8944], ["O", 0.7584, 0.0371, 0.6325], ["Mg", 0.967, 0.5932, 0.8264], ["Sr", 0.3036, 0.0494, 0.636], ["O", 0.1776, 0.3528, 0.9622], ["Mg", 0.0257, 0.079, 0.8884], ["Sr", 0.9868, 0.6121, 0.7448], ["Sr", 0.2342, 0.9173, 0.8494], ["O", 0.6693, 0.3377, 0.5841], ["Sr", 0.5267, 0.8714, 0.7232], ["O", 0.4227, 0.9883, 0.6907], ["Mg", 0.1014, 0.4401, 0.9389], ["Sr", 0.2528, 0.2841, 0.7206], ["O", 0.8358, 0.441, 0.8496], ["Mg", 0.5033, 0.3336, 0.5984], ["O", 0.147, 0.6929, 0.7032], ["Mg", 0.9274, 0.7017, 0.6463], ["O", 0.3681, 0.7398, 0.9651], ["O", 0.4454, 0.911, 0.6389], ["Sr", 0.3806, 0.614, 0.8322], ["Mg", 0.334, 0.1002, 0.6999], ["O", 0.3002, 0.6103, 0.7885], ["Sr", 0.4988, 0.0868, 0.9508], ["Mg", 0.5933, 0.1736, 0.7032], ["O", 0.5032, 0.29, 0.7002], ["Mg", 0.6286, 0.0233, 0.6612], ["Sr", 0.4323, 0.199, 0.89], ["Mg", 0.218, 0.7197, 0.8002], ["O", 0.6718, 0.3647, 0.9624], ["Mg", 0.0503, 0.829, 0.7997], ["O", 0.6692, 0.8347, 0.5837], ["O", 0.2183, 0.2019, 0.9099], ["Sr", 0.7703, 0.74, 0.7771], ["Mg", 0.8396, 0.5089, 0.5954], ["O", 0.4731, 0.5083, 0.9347], ["Mg", 0.4697, 0.7544, 0.6526], ["O", 0.2383, 0.2626, 0.8122], ["O", 0.5734, 0.8435, 0.9126], ["O", 0.2359, 0.5974, 0.917], ["O", 0.2102, 0.0423, 0.7307], ["Sr", 0.0891, 0.3348, 0.7801], ["Mg", 0.0222, 0.9912, 0.7467], ["O", 0.0244, 0.6463, 0.7896], ["O", 0.9832, 0.4787, 0.9627], ["Sr", 0.8898, 0.2947, 0.623], ["Sr", 0.9015, 0.2256, 0.7165], ["Mg", 0.7201, 0.8664, 0.8854], ["O", 0.1683, 0.6711, 0.8388], ["O", 0.4547, 0.3067, 0.6343], ["O", 0.725, 0.2176, 0.6735], ["O", 0.6582, 0.1128, 0.7325], ["O", 0.1305, 0.8072, 0.6501], ["Sr", 0.2898, 0.1182, 0.7788], ["Mg", 0.4957, 0.9599, 0.8969], ["Sr", 0.0671, 0.5018, 0.8764], ["O", 0.3876, 0.3899, 0.758], ["O", 0.552, 0.5493, 0.802], ["O", 0.2192, 0.4308, 0.8604], ["O", 0.937, 0.3404, 0.9153], ["Mg", 0.5641, 0.4226, 0.773], ["O", 0.8968, 0.8615, 0.6303], ["Mg", 0.9911, 0.8445, 0.5976], ["O", 0.9784, 0.9845, 0.9648], ["Sr", 0.1854, 0.2582, 0.5908], ["Sr", 0.1791, 0.67, 0.6154], ["O", 0.2791, 0.6315, 0.6608], ["Sr", 0.7043, 0.5938, 0.9449], ["Mg", 0.4816, 0.7004, 0.9417], ["O", 0.5757, 0.7147, 0.7483], ["Sr", 0.6749, 0.614, 0.7183], ["O", 0.9129, 0.7449, 0.8272], ["O", 0.8225, 0.1409, 0.5838], ["Mg", 0.5227, 0.6543, 0.5985], ["O", 0.1276, 0.0749, 0.858], ["O", 0.8478, 0.1913, 0.804], ["Mg", 0.2416, 0.2742, 0.851], ["O", 0.0049, 0.9582, 0.7842], ["O", 0.464, 0.4732, 0.5823], ["Mg", 0.277, 0.8091, 0.6731], ["O", 0.6277, 0.1627, 0.9123], ["Sr", 0.1268, 0.971, 0.9337], ["Mg", 0.815, 0.3233, 0.9456], ["Sr", 0.569, 0.9768, 0.5992], ["O", 0.3374, 0.1739, 0.962], ["O", 0.8423, 0.6723, 0.5824], ["O", 0.1958, 0.095, 0.6744], ["O", 0.9608, 0.3924, 0.7474], ["O", 0.1052, 0.2831, 0.6293], ["O", 0.3409, 0.166, 0.5839], ["Mg", 0.8369, 0.9773, 0.6039], ["O", 0.8764, 0.5174, 0.632]]}, "structure_after_r2scan": {"lattice_angstrom": [[9.567, 5.524, 0.0], [-9.567, 5.524, 0.0], [0.0, 0.0, 51.261]], "sites_fractional": [["Ga", 0.0025, 0.4997, 0.5497], ["Ga", 0.1627, 0.8295, 0.5505], ["Ga", 0.9991, 0.9988, 0.5479], ["Ga", 0.1671, 0.3359, 0.5385], ["Ga", 0.3349, 0.6697, 0.5502], ["Ga", 0.3417, 0.1631, 0.5478], ["Ga", 0.4982, 0.4941, 0.5479], ["Ga", 0.6702, 0.8311, 0.5487], ["Ga", 0.4989, 0.9996, 0.538], ["Ga", 0.6689, 0.334, 0.5484], ["Ga", 0.8336, 0.6673, 0.5475], ["Ga", 0.8316, 0.1598, 0.5492], ["N", 0.1687, 0.6663, 0.5361], ["N", 0.3282, 0.9931, 0.534], ["N", 0.1712, 0.1678, 0.5355], ["N", 0.3352, 0.5043, 0.5346], ["N", 0.5027, 0.8327, 0.5348], ["N", 0.5027, 0.3318, 0.5343], ["N", 0.6635, 0.6628, 0.5351], ["N", 0.8336, 0.997, 0.5345], ["N", 0.6687, 0.1677, 0.5346], ["N", 0.8362, 0.4993, 0.5352], ["N", 0.0021, 0.8351, 0.5348], ["N", 0.9961, 0.3299, 0.5349], ["Ga", 0.1668, 0.667, 0.4981], ["Ga", 0.3292, 0.9983, 0.496], ["Ga", 0.1668, 0.1639, 0.4964], ["Ga", 0.3366, 0.5036, 0.4962], ["Ga", 0.5006, 0.8303, 0.4963], ["Ga", 0.5012, 0.3338, 0.4969], ["Ga", 0.667, 0.6663, 0.4973], ["Ga", 0.8332, 0.9992, 0.4971], ["Ga", 0.6697, 0.1701, 0.4962], ["Ga", 0.834, 0.5006, 0.4975], ["Ga", 0.0002, 0.833, 0.4973], ["Ga", 0.9965, 0.3335, 0.4964], ["N", 0.0, 0.5, 0.4842], ["N", 0.1667, 0.8333, 0.4842], ["N", 0.0, 0.0, 0.4842], ["N", 0.1667, 0.3333, 0.4842], ["N", 0.3333, 0.6667, 0.4842], ["N", 0.3333, 0.1667, 0.4842], ["N", 0.5, 0.5, 0.4842], ["N", 0.6667, 0.8333, 0.4842], ["N", 0.5, 0.0, 0.4842], ["N", 0.6667, 0.3333, 0.4842], ["N", 0.8333, 0.6667, 0.4842], ["N", 0.8333, 0.1667, 0.4842], ["Ga", 0.0, 0.5, 0.446], ["Ga", 0.1667, 0.8333, 0.446], ["Ga", 0.0, 0.0, 0.446], ["Ga", 0.1667, 0.3333, 0.446], ["Ga", 0.3333, 0.6667, 0.446], ["Ga", 0.3333, 0.1667, 0.446], ["Ga", 0.5, 0.5, 0.446], ["Ga", 0.6667, 0.8333, 0.446], ["Ga", 0.5, 0.0, 0.446], ["Ga", 0.6667, 0.3333, 0.446], ["Ga", 0.8333, 0.6667, 0.446], ["Ga", 0.8333, 0.1667, 0.446], ["N", 0.1667, 0.6667, 0.4335], ["N", 0.3333, 1.0, 0.4335], ["N", 0.1667, 0.1667, 0.4335], ["N", 0.3333, 0.5, 0.4335], ["N", 0.5, 0.8333, 0.4335], ["N", 0.5, 0.3333, 0.4335], ["N", 0.6667, 0.6667, 0.4335], ["N", 0.8333, 1.0, 0.4335], ["N", 0.6667, 0.1667, 0.4335], ["N", 0.8333, 0.5, 0.4335], ["N", 0.0, 0.8333, 0.4335], ["N", 1.0, 0.3333, 0.4335], ["Ga", 0.1667, 0.6667, 0.3954], ["Ga", 0.3333, 1.0, 0.3954], ["Ga", 0.1667, 0.1667, 0.3954], ["Ga", 0.3333, 0.5, 0.3954], ["Ga", 0.5, 0.8333, 0.3954], ["Ga", 0.5, 0.3333, 0.3954], ["Ga", 0.6667, 0.6667, 0.3954], ["Ga", 0.8333, 1.0, 0.3954], ["Ga", 0.6667, 0.1667, 0.3954], ["Ga", 0.8333, 0.5, 0.3954], ["Ga", 0.0, 0.8333, 0.3954], ["Ga", 1.0, 0.3333, 0.3954], ["N", 0.0, 0.5, 0.3829], ["N", 0.1667, 0.8333, 0.3829], ["N", 0.0, 0.0, 0.3829], ["N", 0.1667, 0.3333, 0.3829], ["N", 0.3333, 0.6667, 0.3829], ["N", 0.3333, 0.1667, 0.3829], ["N", 0.5, 0.5, 0.3829], ["N", 0.6667, 0.8333, 0.3829], ["N", 0.5, 0.0, 0.3829], ["N", 0.6667, 0.3333, 0.3829], ["N", 0.8333, 0.6667, 0.3829], ["N", 0.8333, 0.1667, 0.3829], ["Ga", 0.0, 0.5, 0.3447], ["Ga", 0.1667, 0.8333, 0.3447], ["Ga", 0.0, 0.0, 0.3447], ["Ga", 0.1667, 0.3333, 0.3447], ["Ga", 0.3333, 0.6667, 0.3447], ["Ga", 0.3333, 0.1667, 0.3447], ["Ga", 0.5, 0.5, 0.3447], ["Ga", 0.6667, 0.8333, 0.3447], ["Ga", 0.5, 0.0, 0.3447], ["Ga", 0.6667, 0.3333, 0.3447], ["Ga", 0.8333, 0.6667, 0.3447], ["Ga", 0.8333, 0.1667, 0.3447], ["N", 0.1667, 0.6667, 0.3322], ["N", 0.3333, 1.0, 0.3322], ["N", 0.1667, 0.1667, 0.3322], ["N", 0.3333, 0.5, 0.3322], ["N", 0.5, 0.8333, 0.3322], ["N", 0.5, 0.3333, 0.3322], ["N", 0.6667, 0.6667, 0.3322], ["N", 0.8333, 1.0, 0.3322], ["N", 0.6667, 0.1667, 0.3322], ["N", 0.8333, 0.5, 0.3322], ["N", 0.0, 0.8333, 0.3322], ["N", 1.0, 0.3333, 0.3322], ["H", 0.3333, 1.0, 0.3123], ["H", 0.1667, 0.1667, 0.3123], ["H", 0.3333, 0.5, 0.3123], ["H", 0.5, 0.8333, 0.3123], ["H", 0.6667, 0.6667, 0.3123], ["H", 0.6667, 0.1667, 0.3123], ["H", 0.8333, 0.5, 0.3123], ["H", 0.0, 0.8333, 0.3123], ["H", 1.0, 0.3333, 0.3123], ["Ga", 0.0026, 0.4993, 0.9977], ["Ga", 0.1598, 0.826, 0.997], ["Ga", 0.9945, 0.0017, 0.9978], ["Ga", 0.1634, 0.3327, 0.9977], ["Ga", 0.3353, 0.6791, 0.9986], ["Ga", 0.329, 0.1669, 0.9981], ["Ga", 0.4965, 0.501, 0.0039], ["Ga", 0.6682, 0.8356, 0.9981], ["Ga", 0.4991, 0.9973, 0.0084], ["Ga", 0.6667, 0.3404, 0.9973], ["Ga", 0.8383, 0.6687, 0.0076], ["Ga", 0.8248, 0.1666, 0.9992], ["N", 0.1648, 0.6656, 0.0123], ["N", 0.3286, 0.9971, 0.0115], ["N", 0.1647, 0.1671, 0.0118], ["N", 0.3328, 0.507, 0.0114], ["N", 0.5052, 0.8338, 0.0142], ["N", 0.4981, 0.335, 0.012], ["N", 0.6672, 0.6661, 0.0126], ["N", 0.8286, 0.0013, 0.0123], ["N", 0.6607, 0.1729, 0.0136], ["N", 0.835, 0.4996, 0.0125], ["N", 0.0019, 0.8381, 0.013], ["N", 0.9968, 0.3303, 0.0119], ["Ga", 0.1659, 0.6663, 0.0498], ["Ga", 0.3299, 0.9995, 0.0504], ["Ga", 0.1658, 0.1671, 0.0495], ["Ga", 0.331, 0.5005, 0.0502], ["Ga", 0.5007, 0.8311, 0.0516], ["Ga", 0.4999, 0.332, 0.0503], ["Ga", 0.666, 0.6676, 0.0515], ["Ga", 0.8331, 0.0007, 0.0498], ["Ga", 0.6685, 0.1695, 0.0513], ["Ga", 0.8342, 0.4975, 0.0508], ["Ga", 0.0031, 0.837, 0.0509], ["Ga", 1.0, 0.3328, 0.0496], ["N", 0.0, 0.5, 0.0632], ["N", 0.1667, 0.8333, 0.0632], ["N", 0.0, 0.0, 0.0632], ["N", 0.1667, 0.3333, 0.0632], ["N", 0.3333, 0.6667, 0.0632], ["N", 0.3333, 0.1667, 0.0632], ["N", 0.5, 0.5, 0.0632], ["N", 0.6667, 0.8333, 0.0632], ["N", 0.5, 0.0, 0.0632], ["N", 0.6667, 0.3333, 0.0632], ["N", 0.8333, 0.6667, 0.0632], ["N", 0.8333, 0.1667, 0.0632], ["Ga", 0.0, 0.5, 0.1013], ["Ga", 0.1667, 0.8333, 0.1013], ["Ga", 0.0, 0.0, 0.1013], ["Ga", 0.1667, 0.3333, 0.1013], ["Ga", 0.3333, 0.6667, 0.1013], ["Ga", 0.3333, 0.1667, 0.1013], ["Ga", 0.5, 0.5, 0.1013], ["Ga", 0.6667, 0.8333, 0.1013], ["Ga", 0.5, 0.0, 0.1013], ["Ga", 0.6667, 0.3333, 0.1013], ["Ga", 0.8333, 0.6667, 0.1013], ["Ga", 0.8333, 0.1667, 0.1013], ["N", 0.1667, 0.6667, 0.1138], ["N", 0.3333, 1.0, 0.1138], ["N", 0.1667, 0.1667, 0.1138], ["N", 0.3333, 0.5, 0.1138], ["N", 0.5, 0.8333, 0.1138], ["N", 0.5, 0.3333, 0.1138], ["N", 0.6667, 0.6667, 0.1138], ["N", 0.8333, 1.0, 0.1138], ["N", 0.6667, 0.1667, 0.1138], ["N", 0.8333, 0.5, 0.1138], ["N", 0.0, 0.8333, 0.1138], ["N", 1.0, 0.3333, 0.1138], ["Ga", 0.1667, 0.6667, 0.152], ["Ga", 0.3333, 1.0, 0.152], ["Ga", 0.1667, 0.1667, 0.152], ["Ga", 0.3333, 0.5, 0.152], ["Ga", 0.5, 0.8333, 0.152], ["Ga", 0.5, 0.3333, 0.152], ["Ga", 0.6667, 0.6667, 0.152], ["Ga", 0.8333, 1.0, 0.152], ["Ga", 0.6667, 0.1667, 0.152], ["Ga", 0.8333, 0.5, 0.152], ["Ga", 0.0, 0.8333, 0.152], ["Ga", 1.0, 0.3333, 0.152], ["N", 0.0, 0.5, 0.1645], ["N", 0.1667, 0.8333, 0.1645], ["N", 0.0, 0.0, 0.1645], ["N", 0.1667, 0.3333, 0.1645], ["N", 0.3333, 0.6667, 0.1645], ["N", 0.3333, 0.1667, 0.1645], ["N", 0.5, 0.5, 0.1645], ["N", 0.6667, 0.8333, 0.1645], ["N", 0.5, 0.0, 0.1645], ["N", 0.6667, 0.3333, 0.1645], ["N", 0.8333, 0.6667, 0.1645], ["N", 0.8333, 0.1667, 0.1645], ["Ga", 0.0, 0.5, 0.2027], ["Ga", 0.1667, 0.8333, 0.2027], ["Ga", 0.0, 0.0, 0.2027], ["Ga", 0.1667, 0.3333, 0.2027], ["Ga", 0.3333, 0.6667, 0.2027], ["Ga", 0.3333, 0.1667, 0.2027], ["Ga", 0.5, 0.5, 0.2027], ["Ga", 0.6667, 0.8333, 0.2027], ["Ga", 0.5, 0.0, 0.2027], ["Ga", 0.6667, 0.3333, 0.2027], ["Ga", 0.8333, 0.6667, 0.2027], ["Ga", 0.8333, 0.1667, 0.2027], ["N", 0.1667, 0.6667, 0.2152], ["N", 0.3333, 1.0, 0.2152], ["N", 0.1667, 0.1667, 0.2152], ["N", 0.3333, 0.5, 0.2152], ["N", 0.5, 0.8333, 0.2152], ["N", 0.5, 0.3333, 0.2152], ["N", 0.6667, 0.6667, 0.2152], ["N", 0.8333, 1.0, 0.2152], ["N", 0.6667, 0.1667, 0.2152], ["N", 0.8333, 0.5, 0.2152], ["N", 0.0, 0.8333, 0.2152], ["N", 1.0, 0.3333, 0.2152], ["H", 0.3333, 1.0, 0.235], ["H", 0.1667, 0.1667, 0.235], ["H", 0.3333, 0.5, 0.235], ["H", 0.5, 0.8333, 0.235], ["H", 0.6667, 0.6667, 0.235], ["H", 0.6667, 0.1667, 0.235], ["H", 0.8333, 0.5, 0.235], ["H", 0.0, 0.8333, 0.235], ["H", 1.0, 0.3333, 0.235], ["O", 0.9984, 0.4887, 0.5849], ["Sr", 0.7186, 0.2617, 0.7687], ["O", 0.3656, 0.6906, 0.5852], ["Mg", 0.1119, 0.5035, 0.6968], ["O", 0.4439, 0.3448, 0.8554], ["O", 0.0875, 0.3199, 0.6905], ["O", 0.327, 0.932, 0.9182], ["O", 0.8574, 0.7797, 0.7359], ["Sr", 0.8016, 0.0144, 0.9361], ["O", 0.9965, 0.1379, 0.7465], ["O", 0.2034, 0.8687, 0.8052], ["Sr", 0.9849, 0.1015, 0.6613], ["Mg", 0.2411, 0.7542, 0.9393], ["Sr", 0.6416, 0.3878, 0.662], ["Sr", 0.3993, 0.5157, 0.894], ["Sr", 0.0023, 0.8267, 0.6997], ["O", 0.1537, 0.8307, 0.5857], ["Sr", 0.6746, 0.5634, 0.8469], ["O", 0.8731, 0.8725, 0.9081], ["O", 0.5086, 0.2477, 0.797], ["O", 0.4521, 0.0103, 0.8625], ["O", 0.5791, 0.6901, 0.8641], ["Sr", 0.6421, 0.1719, 0.8327], ["O", 0.6982, 0.4863, 0.7542], ["Sr", 0.9508, 0.0673, 0.8246], ["Mg", 0.4158, 0.3329, 0.8175], ["O", 0.0042, 0.0108, 0.5836], ["Mg", 0.326, 0.3229, 0.9437], ["O", 0.7636, 0.1545, 0.966], ["Sr", 0.3028, 0.4093, 0.6582], ["O", 0.6226, 0.853, 0.6789], ["Mg", 0.7042, 0.7606, 0.6542], ["O", 0.1292, 0.8054, 0.9627], ["O", 0.6517, 0.7954, 0.9639], ["O", 0.5153, 0.6398, 0.6374], ["O", 0.8321, 0.0641, 0.8766], ["O", 0.7707, 0.6513, 0.6748], ["Mg", 0.3977, 0.5485, 0.7713], ["Mg", 0.8001, 0.2259, 0.8883], ["O", 0.764, 0.0393, 0.6325], ["Mg", 0.9447, 0.5367, 0.8334], ["Sr", 0.3173, 0.0424, 0.6494], ["O", 0.1877, 0.3502, 0.963], ["Mg", 0.0006, 0.0498, 0.8878], ["Sr", 0.9527, 0.5967, 0.7482], ["Sr", 0.196, 0.8753, 0.8525], ["O", 0.6729, 0.3388, 0.584], ["Sr", 0.5022, 0.8518, 0.7227], ["O", 0.3735, 0.9546, 0.6935], ["Mg", 0.1064, 0.4313, 0.94], ["Sr", 0.2067, 0.2478, 0.723], ["O", 0.8286, 0.3747, 0.8587], ["Mg", 0.5052, 0.3259, 0.599], ["O", 0.0842, 0.6588, 0.7056], ["Mg", 0.9129, 0.6875, 0.6474], ["O", 0.3688, 0.7557, 0.9663], ["O", 0.4445, 0.9007, 0.6392], ["Sr", 0.3558, 0.5895, 0.8332], ["Mg", 0.2947, 0.0661, 0.7074], ["O", 0.263, 0.5784, 0.789], ["Sr", 0.5108, 0.0968, 0.9495], ["Mg", 0.557, 0.1466, 0.7026], ["O", 0.4609, 0.2556, 0.6992], ["Mg", 0.631, 0.0147, 0.6594], ["Sr", 0.4222, 0.1787, 0.8886], ["Mg", 0.1767, 0.6795, 0.8025], ["O", 0.6749, 0.3594, 0.9623], ["Mg", 0.9987, 0.7765, 0.8061], ["O", 0.6614, 0.8258, 0.5843], ["O", 0.239, 0.2157, 0.9111], ["Sr", 0.7217, 0.7179, 0.7765], ["Mg", 0.8373, 0.5097, 0.5958], ["O", 0.4889, 0.5238, 0.9379], ["Mg", 0.4515, 0.7458, 0.6573], ["O", 0.2095, 0.2391, 0.8147], ["O", 0.5699, 0.842, 0.9125], ["O", 0.2461, 0.5958, 0.9201], ["O", 0.1726, 0.0091, 0.7375], ["Sr", 0.0595, 0.3276, 0.7797], ["Mg", 0.9848, 0.9611, 0.7522], ["O", 0.9733, 0.5881, 0.7949], ["O", 0.9949, 0.4805, 0.963], ["Sr", 0.8889, 0.2931, 0.6211], ["Sr", 0.8645, 0.1903, 0.7175], ["Mg", 0.7038, 0.8551, 0.8849], ["O", 0.1533, 0.6331, 0.841], ["O", 0.423, 0.2919, 0.6335], ["O", 0.6852, 0.1968, 0.673], ["O", 0.6253, 0.094, 0.7326], ["O", 0.1177, 0.7906, 0.6506], ["Sr", 0.254, 0.0781, 0.7836], ["Mg", 0.4903, 0.9524, 0.8966], ["Sr", 0.0793, 0.4956, 0.8813], ["O", 0.3514, 0.365, 0.7582], ["O", 0.5225, 0.527, 0.8019], ["O", 0.2147, 0.4128, 0.8638], ["O", 0.9383, 0.3254, 0.9167], ["Mg", 0.5264, 0.393, 0.7722], ["O", 0.8832, 0.8478, 0.6309], ["Mg", 0.9905, 0.841, 0.5992], ["O", 0.9637, 0.9776, 0.9638], ["Sr", 0.2081, 0.2373, 0.5976], ["Sr", 0.183, 0.6779, 0.6152], ["O", 0.2742, 0.6205, 0.6728], ["Sr", 0.7435, 0.6733, 0.9398], ["Mg", 0.4727, 0.705, 0.9416], ["O", 0.5348, 0.6864, 0.7474], ["Sr", 0.6392, 0.5882, 0.7185], ["O", 0.9155, 0.699, 0.8394], ["O", 0.8095, 0.1309, 0.5835], ["Mg", 0.5108, 0.6461, 0.5998], ["O", 0.1178, 0.0534, 0.8603], ["O", 0.8283, 0.1878, 0.8035], ["Mg", 0.2303, 0.254, 0.8542], ["O", 0.9537, 0.9083, 0.7899], ["O", 0.4633, 0.4669, 0.5829], ["Mg", 0.2262, 0.7693, 0.6794], ["O", 0.6267, 0.156, 0.9095], ["Sr", 0.1372, 0.9862, 0.9352], ["Mg", 0.8233, 0.3311, 0.9459], ["Sr", 0.5582, 0.9697, 0.5992], ["O", 0.3408, 0.1716, 0.9629], ["O", 0.842, 0.673, 0.5825], ["O", 0.1592, 0.0652, 0.681], ["O", 0.9414, 0.3813, 0.7436], ["O", 0.1019, 0.2858, 0.6308], ["O", 0.3602, 0.156, 0.5823], ["Mg", 0.8303, 0.9696, 0.6039], ["O", 0.8536, 0.5033, 0.6326]]}, "definitions": "The barrier for holes is the channel's valence edge less the insulator's, and that for electrons is the insulator's conduction edge less the channel's. By our own rule, the glass's valence edge passes over one filled level for every 20 anions, which in oxides usually puts it 0.2 to 0.7 eV under the highest, and with nitrogen can put it further. Its conduction edge passes over up to as many empty levels that are spread over fewer than ten atoms.", "run_times": ["r²SCAN and HSE06 on the channel's crystal (4 atoms): 11 s on 16 vCPUs (Intel Xeon).", "melt, quench and vibrations of the glass with PET-MAD, 6 runs (116 atoms): 2,060 to 2,735 s each on 4 vCPUs (AMD EPYC).", "r²SCAN relaxation of the glass in the DFT code, 6 runs (116 atoms): 131 to 851 s each on 16 vCPUs (AMD EPYC).", "levels of the glass in the DFT code, once with HSE06 and twice with dielectric-dependent PBE0, 6 runs (116 atoms): 345 to 571 s each on 16 vCPUs (AMD EPYC, Intel Xeon).", "melt and quench of the insulator on the channel with PET-MAD, 10 runs (297 atoms): 733 to 1,614 s each on 16 vCPUs (AMD EPYC, Intel Xeon).", "r²SCAN relaxation of the stack in the DFT code, 10 runs (387 atoms): 489 to 1,126 s each on 16 vCPUs (AMD EPYC, Intel Xeon)."]}